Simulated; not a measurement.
{"formula": "(C6H10O4N2)Cl2", "space_group": "P-1", "property": "electric field gradients and quadrupole couplings", "method": {"name": "r²SCAN+rVV10", "program": "dft", "known_error": "In our tests on 74 crystals, 83 quadrupole couplings of various elements lay typically 10% from the measured ones, and within 25% four times in five, though small ones can be far off."}, "notes": ["The gradients are for atoms at rest. Vzz is the tensor's principal value of largest size. A coupling is the size of eQVzz/h, for the isotope's tabulated quadrupole moment Q (Stone, IAEA, INDC(NDS)-0833, 2021). A site's number counts its element's sites in the structure's order.", "Our tests had no ²H, and no ¹⁴N in a molecule. Where water or a CH₃, NH₃ or NH₄ group turns, a measured coupling is an average, and can be far smaller.", "The remaining notes are on the crystal's structure and ground state.", "In a crystal of molecules, the gap in r²SCAN+rVV10 was typically 35 to 45% narrower than by G₀W₀ in our tests."], "caution": "Some of these results are doubtful; see the notes after them.", "values": {"sites": {"C1": {"Vzz_1e21_V_per_m2": 3.19, "asymmetry": 0.25}, "C2": {"Vzz_1e21_V_per_m2": 2.33, "asymmetry": 0.95}, "C3": {"Vzz_1e21_V_per_m2": 2.28, "asymmetry": 0.95}, "H1": {"Vzz_1e21_V_per_m2": 2.85, "asymmetry": 0.03, "isotope": "2H", "quadrupole_coupling_size_MHz": 0.197, "highest_NQR_line_MHz": 0.149}, "H2": {"Vzz_1e21_V_per_m2": 2.64, "asymmetry": 0.05, "isotope": "2H", "quadrupole_coupling_size_MHz": 0.182, "highest_NQR_line_MHz": 0.139}, "H3": {"Vzz_1e21_V_per_m2": 2.54, "asymmetry": 0.03, "isotope": "2H", "quadrupole_coupling_size_MHz": 0.175, "highest_NQR_line_MHz": 0.133}, "H4": {"Vzz_1e21_V_per_m2": 3.43, "asymmetry": 0.15, "isotope": "2H", "quadrupole_coupling_size_MHz": 0.237, "highest_NQR_line_MHz": 0.187}, "H5": {"Vzz_1e21_V_per_m2": 3.4, "asymmetry": 0.15, "isotope": "2H", "quadrupole_coupling_size_MHz": 0.235, "highest_NQR_line_MHz": 0.185}, "O1": {"Vzz_1e21_V_per_m2": 15.9, "asymmetry": 0.8, "isotope": "17O", "quadrupole_coupling_size_MHz": 9.82, "highest_NQR_line_MHz": 2.69}, "O2": {"Vzz_1e21_V_per_m2": 15.9, "asymmetry": 0.78, "isotope": "17O", "quadrupole_coupling_size_MHz": 9.85, "highest_NQR_line_MHz": 2.7}, "N": {"Vzz_1e21_V_per_m2": 2.54, "asymmetry": 0.1, "isotope": "14N", "quadrupole_coupling_size_MHz": 1.26, "highest_NQR_line_MHz": 0.974}, "Cl": {"Vzz_1e21_V_per_m2": 2.27, "asymmetry": 0.76, "Vzz_axis": "at 18° to the line to its nearest atom, an H", "isotope": "35Cl", "quadrupole_coupling_size_MHz": 4.49, "highest_NQR_line_MHz": 2.45}}}, "structure": {"cell": {"a": 4.535, "b": 6.474, "c": 8.308, "alpha": 97.35, "beta": 105.01, "gamma": 103.97}, "sites": [["C", "2i", 0.0715, 0.1725, 0.1272], ["C", "2i", 0.1745, 0.8456, 0.0192], ["C", "2i", 0.2501, 0.0258, 0.1504], ["H", "2i", -0.0156, 0.4426, 0.2452], ["H", "2i", 0.1459, 0.3027, 0.3804], ["H", "2i", 0.3716, 0.4616, 0.2893], ["H", "2i", 0.4266, 0.0459, 0.6758], ["H", "2i", 0.5108, 0.7186, 0.1207], ["O", "2i", 0.3199, 0.6855, 0.0222], ["O", "2i", 0.4918, 0.077, 0.2977], ["N", "2i", 0.1465, 0.3539, 0.2669], ["Cl", "2i", 0.186, 0.2878, 0.6436]], "relaxed_in": "r²SCAN+rVV10", "starting_structure": "a measured one from the Crystallography Open Database"}, "ground_state": {"method": "r²SCAN+rVV10", "program": "dft", "energy_above_hull_meV_per_atom": 166, "magnetic_order": "none"}, "notes_on_the_results": {"notes": ["By Löwdin's projections, Cl's p orbital along the axis of Vzz holds 1.84 electrons, and the two across it 1.89 each on average. These counts move charge from anions to cations, so they compare only between sites with like neighbours, and to about 0.03 electron. In our tests an imbalance of under 0.2 electron followed the gradient poorly.", "Where the asymmetry is near 1, Vzz's sign and axis say little.", "The remaining notes are on the crystal's structure and ground state.", "Its volume ends 5% smaller than in the measured structure from which it began. The calculation leaves out thermal and zero-point expansion."]}, "run_times": {"this_property": ["r²SCAN+rVV10 single point with electric field gradients (24 atoms, 192 k-points): 7 s on 16 vCPUs (AMD EPYC).", "r²SCAN+rVV10 single point (24 atoms, 192 k-points): 16 s on 16 vCPUs (AMD EPYC).", "Together these used 6.1 vCPU-minutes."]}}